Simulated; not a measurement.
{"formula": "SrCu3Si", "space_group": "P4/nmm", "property": "phonon-limited electrical resistivity", "method": {"name": "An attempt at harmonic phonons and their coupling to the electrons by linear response in r²SCAN, without spin–orbit coupling", "program": "dft", "known_error": "In our tests, several metals that have been made had an imaginary phonon in PBEsol, and of the 48 that didn't, three had one in r²SCAN."}, "structure": {"origin_choice": 2, "cell": {"a": 5.948, "c": 4.95}, "sites": [["Sr", "2a", 0.75, 0.25, 0], ["Cu", "2c", 0.25, 0.25, 0.2185], ["Cu", "4e", 0, 0, 0.5], ["Si", "2c", 0.25, 0.25, 0.7263]], "relaxed_in": "r²SCAN", "starting_structure": "a calculated one, made by putting other elements into a structure from the Materials Project or the Crystallography Open Database and relaxing it with the learned potential PET-OMat"}, "values": {"resistivity_300K_microohm_cm": null}, "ground_state": {"method": "r²SCAN", "program": "dft", "energy_above_hull_meV_per_atom": 57, "magnetic_order": "none"}, "notes_on_the_results": {"notes": ["No value is given. In r²SCAN it has an imaginary harmonic phonon, of 8.6i meV at q = (0, 0, 0.5) in the reciprocal axes of the cell that is given. The crystal may distort, or be held by its atoms' own motion, or the functional may be wrong. In that phonon, Cu has 87% of the atoms' mean square displacement and Sr 13%. That displacement is 87% in the plane of a and b and 13% along c. Of the mean square motion between Cu and its nearest neighbours (Si and Cu), nearly all is across the bonds."]}, "run_times": {"this_property": ["r²SCAN single point, 2 runs (10 atoms): 7 s (48 k-points) and 37 s (490 k-points) on 4 vCPUs (Intel Xeon).", "r²SCAN relaxation (10 atoms, 250 k-points, 4 steps): 7 s on 16 vCPUs (Intel Xeon).", "r²SCAN DFPT electron–phonon coupling with its ground state, Boltzmann resistivity and Eliashberg equations, stopped early after an imaginary phonon (10 atoms, 216 k-points, 8-point q-mesh): 2.4 min on 60 vCPUs (Intel Xeon).", "Together these used 2.5 vCPU-hours."]}}